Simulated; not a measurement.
{"formula": "Ir2GaAl", "space_group": "P4/mmm", "property": "electric field gradients and quadrupole couplings", "method": {"name": "r²SCAN", "program": "dft", "known_error": "These runs use's own PAW data, which differ from the ground state's."}, "notes": ["The gradients are for atoms at rest. Vzz is the tensor's principal value of largest size. A coupling is the size of eQVzz/h, for the isotope's tabulated quadrupole moment Q (Stone, IAEA, INDC(NDS)-0833, 2021).", "Spin–orbit coupling is left out, which can move the gradients at and beside Ir. In our tests it moved some heavy elements' by next to nothing, and Bi's in Bi₂Se₃ by over half."], "caution": "Some of these results are doubtful; see the notes after them.", "values": {"sites": {"Ir": {"Vzz_1e21_V_per_m2": -0.48, "asymmetry": 0.0, "Vzz_axis": "along c", "isotope": "191Ir", "quadrupole_coupling_size_MHz": 9.48, "highest_NQR_line_MHz": 4.74}, "Ga": {"Vzz_1e21_V_per_m2": -0.66, "asymmetry": 0.0, "isotope": "69Ga", "quadrupole_coupling_size_MHz": 2.71, "highest_NQR_line_MHz": 1.36}, "Al": {"Vzz_1e21_V_per_m2": 0.24, "asymmetry": 0.0, "isotope": "27Al", "quadrupole_coupling_size_MHz": 0.856, "highest_NQR_line_MHz": 0.257}}}, "structure": {"cell": {"a": 3.009, "c": 6.017}, "sites": [["Ir", "2g", 0, 0, 0.2522], ["Ga", "1c", 0.5, 0.5, 0], ["Al", "1d", 0.5, 0.5, 0.5]], "relaxed_in": "r²SCAN", "starting_structure": "a calculated one from the Alexandria database"}, "ground_state": {"method": "r²SCAN", "program": "dft", "energy_above_hull_meV_per_atom": 11, "magnetic_order": "none"}, "notes_on_the_results": {"notes": ["At Ir, a coarser mesh of k-points changes the gradient by 9%.", "By Löwdin's projections in the DFT code, Ir's d orbitals hold 8.18 electrons, and dxy + dx²−y² − (dxz + dyz)/2 − dz² is 0.00, with z along the axis of Vzz. These counts move charge from anions to cations, so they compare only between sites with like neighbours, and to about 0.03 electron. A positive imbalance makes Vzz more positive, but uneven p orbitals, which aren't counted, often outweigh it.", "The gradient at Ir is less sure than the known error says.", "At Ga and Al, a coarser mesh of k-points may change the gradient by up to a quarter, or by 0.04 × 10²¹ V/m² where it is small."]}, "run_times": {"this_property": ["r²SCAN single point with electric field gradients (4 atoms, 17,576 k-points): 63 s on 4 vCPUs (Intel Xeon).", "r²SCAN single point with electric field gradients on a coarser k-mesh as a check (4 atoms, 7,056 k-points): 14 s on 4 vCPUs (Intel Xeon).", "r²SCAN single point (4 atoms, 3,872 k-points): 15 s on 4 vCPUs (AMD EPYC).", "Together these used 6.1 vCPU-minutes."]}}